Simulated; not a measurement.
{"material": "amorphous SiO₂/largely crystalline HfO₂ with an oxide layer of Ti, at 3.6×10¹⁴ cations/cm²", "family": "thinner and thicker dipole layers between amorphous silica and largely crystalline hafnia", "design": {"dopant": "Ti", "codopant": null, "share": 50, "cations": 4}, "added_cations_1e14_per_cm2": {"Ti": 3.63}, "method": "Learned potentials made this structure. NEP89 quenched the two films, and PET-MAD relaxed them, and then, with every mass set to 25 u, melted the middle of the stack at 5000 K, held it at 3200 K for 4.5 ps, cooled it to 1400 K in 9 ps and then to 100 K, and relaxed it. r²SCAN at 500 eV (PAW, Γ point, dipole correction) then relaxed it for up to 12 steps, towards 0.12 eV/Å. Atoms tagged 0 stayed where the potentials put them, and those tagged 2 moved as one body. The undoped stacks' and crystalline oxides' values were calculated beforehand in the DFT code, with the same PAW files. A threshold shift is the vacuum step of a blank, which is the same stack with a layer of HfO₂, less this stack's. The blank's layer has as many cations as this one. What HSE06 adds to the blank is taken from a blank with eight. No cell was tested for whether bonds still join the silica to the hafnia.", "check_against_measurements": "At this dose the method failed its check. With La, Al and Y, mean shifts from the blank were 0.165 V off, where predicting no shift gives 0.166, though the three came out in the measured order. From the stack with no layer, which wasn't the check's zero, they were 0.05 V off. The measured values were interpolated or scaled from other doses, and the other elements and quantities are unchecked at this one. Measured with Ti alone, in other stacks: about +0.25 V for 1 nm of its oxide (Maeng et al., Applied Physics Letters 96, 082905, 2010).", "limits": "There is no silicon channel, gate metal or fixed charge, and the layer was put at the interface by hand. The potentials have no explicit long-range electrostatics. PET-MAD's energies favour large dipoles more than r²SCAN's do, so it probably exaggerates differences between layers. The slab's free faces can set its gap. The melt's height is fixed by an assumed volume for each oxide, which the added thickness mostly repeats.", "note": "This is one small glass. Its step scatters from glass to glass by 0.6 to 1.2 V, depending on the layer, so only the mean of many is a prediction. A state's shares are as the DFT code divides it among the atoms, and another division would give other shares.", "zero_of_the_shifts": "The blank only adds HfO₂ to HfO₂, which should shift nothing, yet its vacuum step lies 0.21 ± 0.05 V from that of the stack with no layer, for an unknown cause. So the zero of these shifts is unsure by about that much, and those from the blank were mostly more negative than the measured ones. This layer's mean shift is negative from the blank and positive from the stack with no layer, so the calculation doesn't show which way it moves a threshold.", "threshold_shift_of_all_cells_V": {"mean": -0.083, "standard_error": 0.065, "cells": 126, "mean_from_the_stack_with_no_layer": 0.122}, "r2SCAN": {"vacuum_step_hafnia_less_silica_eV": -0.276, "slab_gap_eV": 2.4, "highest_filled_state_shares": {"Si": 0.0, "O": 0.95, "Hf": 0.05, "Ti": 0.0}, "lowest_empty_state_shares": {"Si": 0.01, "O": 0.22, "Hf": 0.04, "Ti": 0.73}, "threshold_shift_V": -0.984, "largest_force_left_eV_per_angstrom": 0.057, "dopants": {"Ti": {"effective_coordination_number": 4.38, "oxygen_bond_angstrom": 1.859, "share_of_its_oxygens_on_Si": 0.26, "share_of_its_oxygens_on_Hf": 0.89}}, "Si_O_Si_bridges": 42, "oxygens_on_one_Si": 12, "O_O_bonds": 0}, "structure_from_the_learned_potentials": {"cell_angstrom": [10.5, 10.5, 28.0], "elements": "Si O Si O O O O O O Si O O O O Si Si O Si O Si O O O O Si O Si Si O O Si O O Si Si Si O O O Si O Si O O O Si Si Si Si O O O O O O O O O O O Si Si O O Si O O Si O O O O O O O Hf Hf O O Hf O O O Hf O O Hf O Hf O O Hf O Hf O O Hf Hf O O Hf O O Hf O O O O Hf Hf Hf O O O O O Hf O Hf O O O O O O O O Hf Hf O O O Hf Hf Hf O O O O O O Hf Hf O O O O Ti O Ti O O O O Ti Ti", "tags": "000101000011010100011110011110011111011001010010000110010001110111100011112121111121212121212111112212112121222211122122222112111221221212221222111111111111", "positions_angstrom": [[9.522, 5.212, 6.629], [1.116, 10.161, 7.84], [8.882, 2.516, 6.622], [2.419, 7.142, 11.94], [2.77, 6.05, 5.797], [7.65, 1.31, 13.286], [8.828, 3.955, 5.846], [6.67, 3.954, 9.195], [2.35, 8.626, 5.915], [1.227, 9.735, 6.25], [0.167, 7.776, 13.422], [8.585, 6.362, 12.522], [7.623, 1.512, 6.355], [4.255, 8.268, 10.313], [9.323, 7.994, 6.569], [3.35, 4.419, 9.35], [2.025, 3.406, 5.534], [4.542, 7.228, 9.08], [2.175, 1.933, 7.585], [2.149, 0.368, 12.942], [8.35, 0.956, 10.776], [0.11, 1.145, 9.39], [3.422, 0.719, 13.957], [5.944, 7.46, 8.261], [6.15, 8.318, 6.881], [2.482, 9.704, 11.881], [7.349, 6.862, 11.561], [9.555, 7.788, 9.694], [2.698, 1.205, 9.95], [8.635, 5.38, 7.997], [1.447, 2.0, 6.128], [7.015, 8.293, 12.227], [6.258, 2.373, 11.125], [5.916, 9.222, 12.915], [8.17, 2.714, 13.932], [2.659, 2.475, 11.076], [1.71, 0.561, 5.407], [4.317, 3.14, 9.49], [4.507, 8.468, 12.895], [3.375, 7.465, 6.365], [9.518, 6.581, 5.787], [7.093, 1.12, 11.749], [7.717, 8.217, 6.461], [4.183, 5.76, 9.717], [3.365, 7.484, 7.99], [2.111, 4.739, 6.511], [0.833, 6.899, 12.156], [8.258, 4.146, 8.972], [6.875, 0.624, 7.522], [3.033, 4.495, 7.806], [9.944, 7.774, 8.075], [5.938, 0.01, 11.908], [9.773, 2.92, 13.538], [5.924, 9.937, 6.974], [8.842, 2.826, 8.22], [9.624, 9.336, 10.127], [4.935, 7.755, 5.91], [0.576, 4.932, 7.009], [10.242, 9.147, 5.881], [0.159, 7.086, 10.671], [9.223, 0.289, 9.566], [5.817, 2.684, 9.584], [5.98, 1.523, 8.514], [8.089, 7.155, 10.115], [3.416, 8.379, 11.713], [9.006, 4.238, 10.392], [6.174, 5.78, 11.663], [1.67, 0.915, 8.737], [10.326, 1.927, 6.251], [8.086, 10.448, 8.367], [2.12, 3.844, 10.28], [0.654, 5.347, 12.599], [0.425, 2.129, 16.506], [7.877, 8.098, 14.718], [1.568, 4.541, 22.588], [10.409, 0.729, 17.774], [8.573, 5.986, 21.058], [1.658, 10.356, 16.694], [3.857, 6.25, 16.685], [0.006, 6.379, 17.892], [1.515, 0.676, 18.968], [9.987, 7.314, 16.042], [6.816, 2.151, 20.582], [0.235, 3.868, 15.342], [1.561, 2.098, 22.526], [3.871, 3.065, 11.985], [3.317, 3.394, 22.165], [1.63, 5.856, 18.913], [6.818, 3.401, 22.169], [3.871, 8.935, 18.034], [5.071, 9.792, 22.585], [3.311, 0.232, 18.189], [10.315, 7.393, 20.567], [3.215, 7.095, 18.369], [8.61, 0.903, 18.744], [5.06, 0.927, 18.923], [7.602, 9.585, 16.009], [0.962, 8.728, 15.628], [6.821, 10.12, 20.772], [8.574, 9.798, 22.583], [6.819, 1.72, 18.424], [3.321, 4.865, 20.773], [1.378, 7.899, 17.487], [6.83, 6.952, 18.371], [10.318, 10.12, 20.761], [6.545, 0.84, 16.526], [3.316, 2.144, 20.577], [7.109, 5.937, 16.629], [5.071, 0.735, 21.063], [10.321, 8.647, 22.151], [1.569, 0.732, 21.05], [10.31, 2.147, 20.571], [1.909, 2.918, 14.675], [9.172, 5.153, 14.715], [6.969, 8.718, 17.583], [8.569, 2.105, 22.534], [5.071, 5.983, 21.062], [3.688, 1.382, 16.468], [3.322, 8.646, 22.155], [6.831, 7.399, 20.576], [3.324, 7.392, 20.572], [3.323, 10.116, 20.764], [5.065, 4.544, 22.593], [8.686, 6.343, 18.853], [4.165, 5.365, 13.896], [1.57, 7.35, 22.52], [1.108, 0.04, 14.178], [5.13, 1.173, 15.033], [5.281, 4.224, 12.802], [8.581, 7.355, 22.533], [6.82, 4.871, 20.779], [6.073, 9.877, 14.424], [8.569, 0.739, 21.056], [1.57, 5.978, 21.054], [9.383, 4.524, 12.265], [5.064, 2.101, 22.539], [7.038, 3.558, 17.904], [5.076, 7.351, 22.531], [8.57, 4.549, 22.59], [10.32, 4.865, 20.769], [5.057, 6.291, 18.961], [6.826, 8.648, 22.161], [10.316, 3.395, 22.161], [1.572, 9.792, 22.576], [9.799, 4.559, 17.152], [2.513, 7.849, 14.869], [1.449, 5.356, 15.722], [2.026, 1.347, 15.419], [8.17, 2.853, 15.526], [3.047, 6.12, 15.14], [9.54, 10.0, 16.406], [1.684, 1.704, 12.149], [7.493, 3.882, 13.02], [5.534, 2.866, 14.308], [8.003, 4.418, 16.635], [9.186, 6.963, 14.372]]}, "structure_after_r2SCAN": {"cell_angstrom": [10.5, 10.5, 28.0], "elements": "Si O Si O O O O O O Si O O O O Si Si O Si O Si O O O O Si O Si Si O O Si O O Si Si Si O O O Si O Si O O O Si Si Si Si O O O O O O O O O O O Si Si O O Si O O Si O O O O O O O Hf Hf O O Hf O O O Hf O O Hf O Hf O O Hf O Hf O O Hf Hf O O Hf O O Hf O O O O Hf Hf Hf O O O O O Hf O Hf O O O O O O O O Hf Hf O O O Hf Hf Hf O O O O O O Hf Hf O O O O Ti O Ti O O O O Ti Ti", "tags": "000101000011010100011110011110011111011001010010000110010001110111100011112121111121212121212111112212112121222211122122222112111221221212221222111111111111", "positions_angstrom": [[9.522, 5.212, 6.629], [1.116, 10.161, 7.84], [8.882, 2.516, 6.622], [2.539, 7.081, 11.883], [2.77, 6.05, 5.797], [7.73, 1.24, 13.278], [8.828, 3.955, 5.846], [6.67, 3.954, 9.195], [2.35, 8.626, 5.915], [1.227, 9.735, 6.25], [0.322, 7.685, 13.382], [8.72, 6.265, 12.493], [7.623, 1.512, 6.355], [4.326, 8.284, 10.288], [9.323, 7.994, 6.569], [3.363, 4.407, 9.35], [2.025, 3.406, 5.534], [4.542, 7.228, 9.08], [2.175, 1.933, 7.585], [2.307, 0.314, 12.924], [8.397, 0.981, 10.755], [0.121, 1.157, 9.381], [3.627, 0.618, 13.884], [5.944, 7.46, 8.261], [6.15, 8.318, 6.881], [2.589, 9.655, 11.848], [7.475, 6.763, 11.551], [9.613, 7.787, 9.695], [2.734, 1.173, 9.921], [8.635, 5.38, 7.997], [1.447, 2.0, 6.128], [7.132, 8.194, 12.21], [6.285, 2.327, 11.125], [6.04, 9.125, 12.888], [8.332, 2.622, 13.914], [2.728, 2.437, 11.064], [1.71, 0.561, 5.407], [4.337, 3.133, 9.468], [4.624, 8.384, 12.864], [3.375, 7.465, 6.365], [9.518, 6.581, 5.787], [7.152, 1.08, 11.745], [7.717, 8.217, 6.461], [4.188, 5.756, 9.712], [3.365, 7.484, 7.99], [2.111, 4.739, 6.511], [0.955, 6.84, 12.087], [8.258, 4.146, 8.972], [6.875, 0.624, 7.522], [3.033, 4.495, 7.806], [9.944, 7.774, 8.075], [6.044, -0.073, 11.89], [9.922, 2.782, 13.467], [5.924, 9.937, 6.974], [8.842, 2.826, 8.22], [9.642, 9.338, 10.122], [4.935, 7.755, 5.91], [0.576, 4.932, 7.009], [10.242, 9.147, 5.881], [0.27, 7.112, 10.621], [9.24, 0.285, 9.552], [5.834, 2.676, 9.589], [5.98, 1.523, 8.514], [8.178, 7.11, 10.103], [3.517, 8.334, 11.703], [9.024, 4.227, 10.378], [6.309, 5.673, 11.617], [1.67, 0.915, 8.737], [10.326, 1.927, 6.251], [8.086, 10.448, 8.367], [2.151, 3.802, 10.282], [0.785, 5.275, 12.461], [0.666, 1.989, 16.49], [8.079, 7.969, 14.694], [1.828, 4.267, 22.487], [10.661, 0.568, 17.74], [8.833, 5.712, 20.957], [1.896, 10.2, 16.648], [4.096, 6.11, 16.578], [0.242, 6.236, 17.887], [1.777, 0.464, 18.895], [10.2, 7.147, 16.023], [7.076, 1.876, 20.481], [0.454, 3.722, 15.284], [1.821, 1.823, 22.424], [3.948, 3.022, 11.954], [3.576, 3.119, 22.063], [1.891, 5.636, 18.805], [7.078, 3.126, 22.067], [4.119, 8.74, 17.944], [5.331, 9.518, 22.484], [3.576, 0.038, 18.127], [10.575, 7.119, 20.466], [3.47, 6.897, 18.282], [8.84, 0.676, 18.661], [5.344, 0.687, 18.829], [7.832, 9.464, 15.963], [1.151, 8.593, 15.618], [7.081, 9.846, 20.67], [8.834, 9.524, 22.481], [7.078, 1.538, 18.358], [3.581, 4.59, 20.672], [1.593, 7.754, 17.471], [7.056, 6.788, 18.291], [10.577, 9.845, 20.66], [6.797, 0.726, 16.437], [3.576, 1.869, 20.476], [7.317, 5.779, 16.543], [5.331, 0.46, 20.961], [10.581, 8.373, 22.05], [1.828, 0.457, 20.949], [10.57, 1.873, 20.47], [2.108, 2.763, 14.621], [9.426, 5.013, 14.606], [7.245, 8.568, 17.533], [8.829, 1.831, 22.433], [5.331, 5.708, 20.96], [3.924, 1.224, 16.422], [3.582, 8.371, 22.054], [7.091, 7.124, 20.475], [3.584, 7.117, 20.471], [3.583, 9.842, 20.663], [5.325, 4.27, 22.492], [8.879, 6.09, 18.767], [4.359, 5.318, 13.796], [1.83, 7.076, 22.419], [1.3, -0.052, 14.168], [5.335, 1.052, 14.982], [5.43, 4.111, 12.761], [8.84, 7.08, 22.432], [7.08, 4.597, 20.678], [6.246, 9.733, 14.394], [8.829, 0.464, 20.955], [1.83, 5.704, 20.953], [9.521, 4.426, 12.24], [5.324, 1.826, 22.437], [7.33, 3.404, 17.928], [5.336, 7.077, 22.43], [8.83, 4.274, 22.488], [10.58, 4.591, 20.667], [5.304, 6.067, 18.857], [7.086, 8.374, 22.06], [10.576, 3.12, 22.059], [1.832, 9.518, 22.474], [10.078, 4.431, 17.082], [2.703, 7.77, 14.812], [1.671, 5.222, 15.585], [2.24, 1.211, 15.414], [8.389, 2.757, 15.508], [3.243, 6.039, 15.053], [9.782, 9.856, 16.338], [1.79, 1.638, 12.143], [7.637, 3.79, 13.019], [5.657, 2.773, 14.284], [8.247, 4.29, 16.661], [9.388, 6.839, 14.35]]}, "run_times": ["melt and quench of 2 cells with the learned potential PET-MAD, 64 runs (156 atoms): 2,020 to 5,730 s each on 4 vCPUs (AMD EPYC, Intel Xeon).", "r²SCAN relaxation, 128 runs (156 atoms): 102 to 724 s each on 16 vCPUs (AMD EPYC, Intel Xeon).", "HSE06 single point, 4 runs (156 atoms): 364 to 575 s each on 16 vCPUs (AMD EPYC)."]}